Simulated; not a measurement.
{"title": "A matched pair for the selective deposition of HfO₂: HfCl₄, with EtOH as the inhibitor, on TaN(100) and on SiO₂", "precursor": "HfCl₄ [hafnium tetrachloride]", "inhibitor": "EtOH [ethanol]", "co-reactant": "H₂O [water]", "series": ["Selective deposition: HfCl₄ [hafnium tetrachloride], after EtOH [ethanol], on two surfaces. The first is each member in turn, and the second is amorphous SiO₂ with 4.1 OH per nm²", "Selective deposition: HfCl₄ [hafnium tetrachloride], after each inhibitor, on two surfaces. The first is bare cubic TaN(100), distorted, and the second is amorphous SiO₂ with 4.1 OH per nm²"], "method": "Plane-wave PAW DFT, on periodic slabs. Learned potentials quenched any glass and proposed the poses and paths, and r²SCAN+rVV10 refined the lowest, so it gives the structures, bond lengths and charges. The other functionals' energies are single points on those structures, with hybrids only where the slab has a gap. A lower pose or path may exist, and only a few sorts of first reaction were searched. On a layer those were up to three sorts at what is left of the surface, and one attack on the inhibitor.", "known_errors": "Such calculations failed our test of whether they predict a measured selectivity. A kinetic rule, which we fixed beforehand, turned their energies into a call of growth on one surface, on the other, or with no selectivity. It was right for 22 of 50 published cases (44%), where always saying “no selectivity” is right for 25. Of the 25 selective cases it got 6 and had 3 backwards, and it called 9 of the other 25 selective. Where all the functionals agreed it was right for 19 of 38. On 24 further cases it got 11, as does that same guess. This tests the slabs, the energies and that rule together, and says nothing of any one energy's accuracy. The simpler comparisons of rates that are given here weren't tested themselves, and neither they nor the methods' agreement should be read as a forecast of whether or where a film grows. Each surface is one small, ideal patch, which is taken to stay as it is. A rate is that of the most reactive site that was found, however scarce, so a face with few such sites can seem as reactive as one with many. Steps, grain boundaries, dirt, later reactions, the precursor's decomposition in the gas and the growth of nuclei are left out, so a ratio of first steps' rates isn't a film's selectivity. This method's transition states missed our check against measurements: r²SCAN+rVV10 put 18 of 19, mostly of small molecules on silicon and metals, lower against the gas than experiments do, and was off by 0.38 eV on average (76% of their mean size, or 3.7 decades in a rate at 250 °C), and rev-vdW-DF2 by 0.30 eV (59%). A second check judged r²SCAN+rVV10's mean errors by pass marks that we fixed beforehand. Its measurements are mostly of small molecules, and its desorptions mostly of weakly bound ones, near 200 K. The 55 free-energy barriers to desorption from metals were 22% off, mostly too high, which passes, but is no better than guessing one value for all (rev-vdW-DF2 was 30% off, mostly too low, and misses). Without Au and Ag r²SCAN+rVV10's error is 32%, which would miss. The 31 on bare oxides and graphite were 18% off, which passes (rev-vdW-DF2 was 29% off, and misses). The 20 prefactors of desorption were 1.5 decades off, mostly too high, which only just passes, but is no better than guessing one value for all. The 16 free-energy barriers to a first reaction on metals were 26% off, mostly too low, which misses (rev-vdW-DF2 was 26% off, mostly too low, and misses). The 14 free-energy barriers to a layer's decomposition on metals were 51% off, mostly too high, which misses, and is no better than guessing one value for all (rev-vdW-DF2 was 50% off, and misses). The worst was four times too high, in a perfect layer that left its fragments no free site, and 3 more layers gave no value. The 10 chances that a precursor reacts at a collision were 4.2 decades off, too high in 8, which misses, and is no better than guessing one value for all (rev-vdW-DF2 was 4.0 decades off, too high in 8, and misses). About half of those references are our estimates from the dose that saturates a face, whereas the calculation is for its best site. The 12 chances that H₂ or CH₄ reacts at a collision with a metal were 1.6 decades off, too high in 12, which passes (rev-vdW-DF2 was 1.0 decades off, too high in 10, and passes). The 43 full layers' densities were 27% off, which misses. On metals the outcome was right for 42 of 43 molecules that react on heating, and 18 of 27 that leave whole, which misses. Another 5 of its slowest cases hadn't ended. No rate was checked for a precursor of Mo, Ru or Hf, on a native oxide, or for any precursor on a layer. The TaN(100) slab isn't in its lowest form. The values here count from the slab as it was prepared, unless they say otherwise. We didn't test whether a state has taken a lower form. Our TaN(100) has only three planes, which may be too few. The SiO₂ slab isn't in its lowest form. The values here count from the slab as it was prepared, unless they say otherwise.", "definitions": "Energies are electronic ones, in eV, with no zero-point term. A binding energy, a top and a reaction energy count from the surface and the molecule apart, and are negative where they lie lower. A reaction's top is its highest saddle, or what stands in for one, and its products may lie higher still. Its barrier is that top above the whole molecule's bound state, as it's given. No barrier was searched between that state and the gas or a path's start, so the desorption barrier is taken as the binding's size. A reaction's values are those of the site where its path was followed, and its product may lie lower at another. A table of the fastest reaction's rates takes each method's own fastest at each temperature. But on a layer each reaction's way in from the gas was followed too, and gives the top where it's the harder step. A layer's loss counts from the intact layer, with any co-reactant apart. It's that of one of the better-held molecules, so a weaker one may go sooner, and the last ones later. A method that has no value for it is given r²SCAN+rVV10's in the fates. Those and the uptakes are a freshly dosed layer's, before any co-reactant. A star marks what is bound to the surface, and ·H a molecule or ligand that has taken up a hydrogen.", "rates": {"about": "Rates are by transition-state theory, from each named method's energies on r²SCAN+rVV10's structures, with a value for each temperature. The spread is the range of the methods' logarithms. rev-vdW-DF2 and optB88-vdW are close kin, so their agreement shows little. Gases are ideal, with their translation, rigid rotation, symmetry number and spin. Calculated vibrations are r²SCAN+rVV10's harmonic ones, of the whole molecule and of the surface's light atoms that it engages. A small imaginary one counts as real, and any under 50 cm⁻¹ is raised to that. Vibrations from the clean face are r²SCAN+rVV10's harmonic ones for the same sort of state without the inhibitor, so they leave out any entropy that crowding takes. Estimated vibrations come from a rule of ours, which turns a gas's rigid motions into soft vibrations and is fitted to calculated ones, so their prefactors are only typical ones. On 919 calculated states, most of them outside that fit, it misses the free energy's thermal part by 12% on average (about 13-fold in a rate at 280 °C), and by far more with bulky ligands, so it's shifted to match a like calculated state where there is one. Every site is taken to cover 0.2 nm², to match the calculated one, to ignore its neighbours and to trap each molecule that strikes it while it's empty. Desorption follows from that by detailed balance. “At once” marks a constant over kT/h, about 10¹³ s⁻¹, where this theory fails and no spread is given. A reaction's rate is how fast an unreacted site is converted for good, if that were its only reaction. A product can fall back until its by-product leaves, or until a further step uses it up, which is assumed to take a second. Only the time that a site spends unreacted is counted, so a rate can exceed that step's. A layer's group that leaves as a molecule counts as lost only once it's in the gas. An H atom that splits off an arriving molecule on a metal is assumed not to return. The rate includes the wait for a molecule, so it can't exceed the collisions, and methods that all reach that limit may still differ on the barrier. Tunnelling, other conformers and a weakly bound molecule's free gliding are left out, so the spread isn't the whole error. These are single steps on an ideal face, and not rates of growth.", "celsius": [150, 250, 350], "pressures_Pa": {"precursor": 10, "inhibitor": 100, "co-reactant": 100}}, "surfaces": {"TaN(100)": {"is": "bare cubic TaN(100), distorted", "note": "Real cubic TaN has vacancies. This perfect, thin slab distorts, which lifts one top N in four and lowers the energy by about 0.17 eV for each top Ta. That pattern is this cell's, not a measured one, and an adsorbate can change it.", "work_function_eV": {"r²SCAN+rVV10": 3.34}}, "SiO₂": {"is": "amorphous SiO₂ with 4.1 OH per nm²", "note": "This is one patch of 1.5 nm² of one glass, whose sites differ from each other and from other patches'. It has strained small rings, and hollows about 5 Å deep.", "slab's_band_edges_from_the_vacuum_eV": {"r²SCAN+rVV10": {"highest_filled": -8.15, "lowest_empty": -1.93}, "HSE06-D3(BJ)": {"highest_filled": -9.09, "lowest_empty": -1.75}}}}, "precursor_on_the_clean_surfaces": {"TaN(100)": {"cell": "1.54 nm², 96 atoms before the gas, 3×3 k-points and 510 eV", "whole_molecule": {"held_by": "1 bond between its Hf and the face's N and 4 bonds between its Cl and the face's Ta", "shortest_distances_Å": {"its Hf to the face's N": 2.07, "its Cl to the face's Ta": 2.53}, "its_most_stretched_bond": "Hf–Cl, by 9%", "bader_charge_of_the_bound_molecule_e": -0.74, "binding_energy_eV": {"r²SCAN+rVV10": -4.22, "rev-vdW-DF2": -3.62, "optB88-vdW": -3.67, "spread": "0.60 eV (14%)"}, "vibrations": "calculated", "desorption": {"log10_prefactor_per_second_at_250_C": 18.7, "log10_rate_constant_per_second": {"r²SCAN+rVV10": [-30.2, -20.8, -14.5], "rev-vdW-DF2": [-23.0, -15.0, -9.6], "optB88-vdW": [-23.7, -15.5, -10.1], "spread": [7.2, 5.8, 4.9]}}}, "fastest_reaction_by_r²SCAN+rVV10_at_250_C": {"equation": "HfCl₄ → HfCl₃* + Cl*", "doubts": ["Some of these results are doubtful; see the notes after them."], "sort": "scission of its Hf–Cl bond", "lengths_at_its_top_Å": {"Hf–Cl, parting": 3.65}, "bader_charge_of_the_gas's_atoms_at_its_end_e": -0.91, "reaction_energy_eV": {"r²SCAN+rVV10": -3.59, "rev-vdW-DF2": -2.85, "optB88-vdW": -3.05, "spread": "0.74 eV (21%)"}, "vibrations": "calculated", "log10_prefactor_per_second_at_250_C": 13.0, "notes_on_the_results": {"doubts": ["An approximate top stands in for its transition state, so its rate is rough. By r²SCAN+rVV10 at 250 °C its product mostly falls back, so its rate rests on the assumed further step, and would be higher if that is quicker.", "Its saddle is DFT's version of a proposed path's top, and wasn't joined to the reactants and the product, so a higher one may lie on the way.", "Its reaction energy is that of a lower form of the product, to which no way was calculated."]}}}, "SiO₂": {"whole_molecule": {"held_by": "2 bonds between its Hf and the face's O and 2 hydrogen bonds between its Cl and the face's H", "shortest_distances_Å": {"its Hf to the face's O": 2.32, "its Cl to the face's H": 2.36}, "its_most_stretched_bond": "Hf–Cl, by 6%", "bader_charge_of_the_bound_molecule_e": -0.04, "binding_energy_eV": {"r²SCAN+rVV10": -1.32, "rev-vdW-DF2": -1.03, "optB88-vdW": -1.28, "HSE06-D3(BJ)": -1.36, "ωB97M-V": -1.44, "spread": "0.41 eV (31%)"}, "vibrations": "calculated", "desorption": {"log10_prefactor_per_second_at_250_C": 17.4, "log10_rate_constant_per_second": {"r²SCAN+rVV10": [3.0, 5.7, 7.6], "rev-vdW-DF2": [6.4, 8.5, 9.9], "optB88-vdW": [3.5, 6.2, 8.0], "HSE06-D3(BJ)": [2.5, 5.4, 7.3], "ωB97M-V": [1.6, 4.6, 6.7], "spread": [4.8, 3.9, 3.2]}}}, "fastest_reaction_by_r²SCAN+rVV10_at_250_C": {"equation": "O–H* + HfCl₄ → O–HfCl₃* + HCl", "sort": "exchange of its Cl with the face's O–H", "lengths_at_its_top_Å": {"O–H, parting": 1.39, "H–Cl, forming": 1.43, "Hf–O, forming": 2.1}, "reaction_energy_with_the_by_product_in_the_gas_eV": {"r²SCAN+rVV10": -0.56, "rev-vdW-DF2": -0.43, "optB88-vdW": -0.59, "HSE06-D3(BJ)": -0.66, "ωB97M-V": -0.67, "spread": "0.24 eV (43%)"}, "desorption_barrier_of_the_by_product_eV": {"r²SCAN+rVV10": 0.5, "rev-vdW-DF2": 0.4, "optB88-vdW": 0.49, "HSE06-D3(BJ)": 0.43, "ωB97M-V": 0.49, "spread": "0.10 eV (20%)"}, "vibrations": "calculated", "log10_prefactor_per_second_at_250_C": 12.5}}}, "inhibitor_on_the_clean_surfaces": {"TaN(100)": {"cell": "1.54 nm², 96 atoms before the gas, 3×3 k-points and 540 eV", "doubts": ["Some of these results are doubtful; see the notes after them."], "whole_molecule": {"held_by": "1 bond between its O and the face's Ta and 1 hydrogen bond between its H and the face's N", "shortest_distances_Å": {"its O to the face's Ta": 2.23, "its H to the face's N": 2.07}, "bader_charge_of_the_bound_molecule_e": -0.02, "binding_energy_eV": {"r²SCAN+rVV10": -1.29, "rev-vdW-DF2": -1.09, "optB88-vdW": -1.18, "spread": "0.20 eV (16%)"}, "vibrations": "calculated", "desorption": {"log10_prefactor_per_second_at_250_C": 17.0, "log10_rate_constant_per_second": {"r²SCAN+rVV10": [2.7, 5.5, 7.3], "rev-vdW-DF2": [5.1, 7.4, 8.9], "optB88-vdW": [4.0, 6.5, 8.2], "spread": [2.4, 1.9, 1.6]}}}, "fastest_reaction_by_r²SCAN+rVV10_at_250_C": {"equation": "EtOH → OEt* + H*, by O–H scission, with the H going to the face's N", "sort": "scission of its O–H bond at the face's N", "lengths_at_its_top_Å": {"O–H, parting": 1.21, "H–N, forming": 1.34}, "bader_charge_of_the_gas's_atoms_at_its_end_e": -0.3, "vibrations": "calculated", "log10_prefactor_per_second_at_250_C": 12.7}, "other_reactions": [{"equation": "EtOH → OEt* + H*, by O–H scission, on the face's metal atoms"}], "notes_on_the_results": {"doubts": ["The single point of the bound molecule has a force of 0.10 eV/Å, where the run that made its structure had 0.02. That run had no spin, and the single point has moments."]}}, "SiO₂": {"whole_molecule": {"held_by": "1 hydrogen bond between its O and the face's H and 1 hydrogen bond between its H and the face's O", "shortest_distances_Å": {"its O to the face's H": 1.59, "its H to the face's O": 1.91}, "bader_charge_of_the_bound_molecule_e": 0.04, "binding_energy_eV": {"r²SCAN+rVV10": -1.0, "rev-vdW-DF2": -0.98, "optB88-vdW": -1.11, "HSE06-D3(BJ)": -1.01, "ωB97M-V": -0.96, "spread": "0.15 eV (15%)"}, "vibrations": "calculated", "desorption": {"log10_prefactor_per_second_at_250_C": 17.0, "log10_rate_constant_per_second": {"r²SCAN+rVV10": [6.3, 8.3, 9.7], "rev-vdW-DF2": [6.5, 8.5, 9.9], "optB88-vdW": [5.0, 7.3, 8.8], "HSE06-D3(BJ)": [6.1, 8.2, 9.6], "ωB97M-V": [6.7, 8.7, 10.0], "spread": [1.7, 1.4, 1.2]}}}, "fastest_reaction_by_r²SCAN+rVV10_at_250_C": {"equation": "OH* + EtOH → OEt* + H₂O", "doubts": ["Some of these results are doubtful; see the notes after them."], "sort": "condensation of its O–H with the face's O–H group", "lengths_at_its_top_Å": {"O–H, parting": 1.16, "Si–O, forming": 1.79, "H–O, forming": 1.18}, "reaction_energy_with_the_by_product_in_the_gas_eV": {"r²SCAN+rVV10": -0.16, "rev-vdW-DF2": -0.16, "optB88-vdW": -0.21, "HSE06-D3(BJ)": -0.16, "ωB97M-V": -0.19, "spread": "0.05 eV (31%)"}, "desorption_barrier_of_the_by_product_eV": "The products lie under 0.1 eV higher apart than where the path ended, which may be a strained state.", "vibrations": "calculated", "log10_prefactor_per_second_at_250_C": 11.5, "notes_on_the_results": {"doubts": ["A stretch of its way has no located saddle, and a higher one may lie there.", "One of its bonds parts where no saddle was located, so its saddle is that of another stage."]}}, "other_reactions": [{"equation": "EtOH → OEt* + H*, by O–H scission, opening one of the face's Si–O bonds", "notes_on_the_results": {"doubts": ["At 250 °C its product mostly falls back.", "A path with a saddle 0.37 eV lower was passed over, for its poorer product or its other stages."]}}]}}, "inhibitor_layers": {"TaN(100)": {"form": "a layer of C₂H₅O from EtOH, held by O–Ta bonds (EtOH → C₂H₅O* + ½ H₂)", "doubts": ["Some of these results are doubtful; see the notes after them."], "molecules_in_the_cell": 12, "molecules_per_nm2": 7.8, "height_Å": 4.4, "bonds_to_the_face": {"O–Ta": {"for_each_molecule": 1.0, "mean_Å": 1.91}}, "share_of_the_face_hidden_from_above": 1.0, "widest_opening_from_above_Å": 0.0, "widest_opening_with_one_missing_Å": 0.8, "energy_of_adding_the_first_eV": {"r²SCAN+rVV10": -2.03, "rev-vdW-DF2": -1.78, "optB88-vdW": -1.92, "spread": "0.25 eV (12%)"}, "loss_by_heat": {"equation": "C₂H₅O* → C₂H₄ + OH*", "doubts": ["Some of these results are doubtful; see the notes after them."], "reaction_energy_with_the_by_product_in_the_gas_eV": {"r²SCAN+rVV10": 0.6, "rev-vdW-DF2": 0.45, "optB88-vdW": 0.51, "spread": "0.15 eV (25%)"}, "vibrations": "calculated and estimated", "log10_rate_per_molecule_per_second": {"rev-vdW-DF2": [-1.1, 1.8, 3.9], "optB88-vdW": [-0.2, 2.6, 4.6]}, "notes_on_the_results": {"doubts": ["Its saddle is DFT's version of a proposed path's top, and wasn't joined to the reactants and the product, so a higher one may lie on the way.", "The layer is crowded, in that its weakest molecule gains 0.7 eV less than a lone one in r²SCAN+rVV10. Any one molecule's loss can relieve that, so a fast loss may only thin the layer.", "In the products of C₂H₅O* → C₂H₅* + O* one of the face's Ta atoms has moved 2.7 Å from its site, which their energy includes."]}}, "loss_by_H₂O": {"equation": "C₂H₅O* + H₂O → EtOH + OH*", "doubts": ["An estimate of a top's vibrations is raised by 0.13 eV at 500 K, which is the median excess of the calculated ones in like losses.", "Some of these results are doubtful; see the notes after them."], "reaction_energy_with_the_by_product_in_the_gas_eV": {"r²SCAN+rVV10": -0.18, "rev-vdW-DF2": -0.24, "optB88-vdW": -0.15, "spread": "0.09 eV (50%)"}, "vibrations": "calculated and estimated", "log10_rate_per_molecule_per_second": {"r²SCAN+rVV10": [5.8, 5.7, 5.7], "rev-vdW-DF2": [5.8, 5.6, 5.5], "optB88-vdW": [5.8, 5.7, 5.5], "spread": [0.0, 0.1, 0.2]}, "notes_on_the_results": {"doubts": ["A constrained structure stands in for its transition state, so its rate is rough.", "The layer is crowded, in that its weakest molecule gains 0.7 eV less than a lone one in r²SCAN+rVV10. Any one molecule's loss can relieve that, so a fast loss may only thin the layer.", "This is of H₂O's binding. The single point of the bound molecule has a force of 0.23 eV/Å, where the run that made its structure had 0.03. That run had no spin, and the single point has moments."]}}, "notes_on_the_results": {"doubts": ["The program warned of the clean slab (uncompensated moments).", "The program warned of the cell with 4 molecules (changed order).", "The single point of the cell with 5 molecules lies 0.05 eV below its relaxation's last energy, so the two are in unlike electronic states.", "The program warned of the cell with 10 molecules (density in vacuum).", "The program warned of the cell with 11 molecules (density in vacuum).", "The single point of the cell with 12 molecules lies 0.05 eV below its relaxation's last energy, so the two are in unlike electronic states.", "The program warned of the cell with 12 molecules (density in vacuum).", "The program warned of the cell with 13 molecules (density in vacuum)."]}}, "SiO₂": {"form": "a layer of C₂H₅O from EtOH, held by O–Si bonds, in place of some of the face's OH (EtOH + OH* → C₂H₅O* + H₂O)", "molecules_in_the_cell": 5, "molecules_per_nm2": 3.4, "height_Å": 2.1, "bonds_to_the_face": {"O–Si": {"for_each_molecule": 1.0, "mean_Å": 1.61}}, "hydrogen_bonds": {"the face's O–H to its O": {"for_each_molecule": 0.2, "mean_Å": 2.04}}, "share_of_the_face_hidden_from_above": 0.62, "widest_opening_from_above_Å": 4.2, "widest_opening_with_one_missing_Å": 4.8, "face's_protons_left_in_the_cell": {"O–H": 1}, "energy_of_adding_the_first_eV": {"r²SCAN+rVV10": -0.2, "rev-vdW-DF2": -0.21, "optB88-vdW": -0.29, "HSE06-D3(BJ)": -0.23, "ωB97M-V": -0.24, "spread": "0.09 eV (45%)"}, "loss_by_heat": {"equation": "C₂H₅O* + H* → EtOH", "doubts": ["Some of these results are doubtful; see the notes after them."], "reaction_energy_with_the_by_product_in_the_gas_eV": {"r²SCAN+rVV10": 2.22, "rev-vdW-DF2": 2.04, "optB88-vdW": 2.22, "HSE06-D3(BJ)": 2.13, "ωB97M-V": 2.23, "spread": "0.19 eV (9%)"}, "vibrations": "calculated", "log10_rate_per_molecule_per_second": {"r²SCAN+rVV10": [-8.2, -3.4, -0.4], "rev-vdW-DF2": [-6.0, -1.8, 0.8], "optB88-vdW": [-8.2, -3.4, -0.2], "HSE06-D3(BJ)": [-7.1, -2.7, 0.0], "ωB97M-V": [-8.3, -3.6, -0.7], "spread": [2.3, 1.8, 1.5]}, "notes_on_the_results": {"doubts": ["Another proposed path, which might be lower, came to nothing in DFT.", "The step C₂H₅O* + H* → EtOH uses up a cell's 1 remaining acidic H, so by itself it can take at most 1 of its 5 molecules, and only thins the layer."]}}, "loss_by_H₂O": {"equation": "C₂H₅O* + H₂O → EtOH + OH*", "doubts": ["Some of these results are doubtful; see the notes after them."], "reaction_energy_with_the_by_product_in_the_gas_eV": {"r²SCAN+rVV10": 0.12, "rev-vdW-DF2": 0.15, "optB88-vdW": 0.23, "HSE06-D3(BJ)": 0.16, "ωB97M-V": 0.18, "spread": "0.11 eV (92%)"}, "vibrations": "calculated", "log10_rate_per_molecule_per_second": {"r²SCAN+rVV10": [-9.5, -7.3, -5.9], "rev-vdW-DF2": [-9.6, -7.4, -5.9], "optB88-vdW": [-9.4, -7.3, -5.8], "HSE06-D3(BJ)": [-11.0, -8.6, -6.9], "ωB97M-V": [-10.9, -8.4, -6.8], "spread": [1.6, 1.3, 1.1]}, "notes_on_the_results": {"doubts": ["Another proposed path, which might be lower, came to nothing in DFT."]}}, "notes_on_the_results": {"doubts": ["By r²SCAN+rVV10 this form wouldn't be taken up in 100 s at 100 Pa and then stay for a second, between 100 and 300 °C, so the layer may not form."]}}}, "precursor_on_a_full_layer": {"TaN(100)": {"note": "These take the layer as given, though r²SCAN+rVV10 doesn't show it to stay at 250 or 350 °C.", "cell": "1.54 nm², with 192 atoms in the slab and its layer, 3×3 k-points and a cutoff of 540 eV", "whole_molecule": {"held_by": "no bond or hydrogen bond, going by distances", "shortest_distances_Å": {"its Hf to an inhibitor's H": 3.19}, "height_of_its_Hf_above_the_undisturbed_layer's_highest_heavy_atom_Å": 3.6, "bader_charge_of_the_bound_molecule_e": -0.01, "binding_energy_eV": {"r²SCAN+rVV10": -0.37, "rev-vdW-DF2": -0.32, "optB88-vdW": -0.48, "spread": "0.16 eV (43%)"}, "vibrations": "estimated", "desorption": {"log10_rate_constant_per_second": {"r²SCAN+rVV10": ["at once", "at once", "at once"], "rev-vdW-DF2": ["at once", "at once", "at once"], "optB88-vdW": [12.1, 12.9, "at once"]}}}}, "SiO₂": "It wasn't calculated, since this layer isn't shown to stay at any of these temperatures, by any of the methods."}, "precursor_on_a_layer_with_one_molecule_missing": {"TaN(100)": {"note": "These take the layer as given, though r²SCAN+rVV10 doesn't show it to stay at 250 or 350 °C.", "cell": "1.54 nm², with 184 atoms in the slab and its layer, 3×3 k-points and a cutoff of 540 eV", "not_searched": ["The products of scission of its Hf–Cl bond didn't keep their bonds as DFT relaxed them."], "whole_molecule": {"held_by": "no bond or hydrogen bond, going by distances", "shortest_distances_Å": {"its Hf to an inhibitor's H": 3.35}, "height_of_its_Hf_above_the_undisturbed_layer's_highest_heavy_atom_Å": 3.3, "bader_charge_of_the_bound_molecule_e": -0.01, "binding_energy_eV": {"r²SCAN+rVV10": -0.4, "rev-vdW-DF2": -0.33, "optB88-vdW": -0.5, "spread": "0.17 eV (42%)"}, "vibrations": "estimated", "desorption": {"log10_rate_constant_per_second": {"r²SCAN+rVV10": ["at once", "at once", "at once"], "rev-vdW-DF2": ["at once", "at once", "at once"], "optB88-vdW": [11.9, 12.8, "at once"]}}}, "fastest_reaction_by_r²SCAN+rVV10_at_250_C": {"doubts": ["Some of these results are doubtful; see the notes after them."], "sort": "an attack at the O that anchors the inhibitor, with a ligand going to the face's Ta", "lengths_at_its_top_Å": {"Hf–Cl, parting": 2.31, "Hf–O, forming": 3.04, "Cl–Ta, forming": 3.58}, "reaction_energy_with_the_by_product_in_the_gas_eV": {"r²SCAN+rVV10": -0.28, "rev-vdW-DF2": -0.34, "optB88-vdW": -0.26, "spread": "0.08 eV (29%)"}, "vibrations": "estimated", "log10_prefactor_per_second_at_250_C": 10.8, "notes_on_the_results": {"doubts": ["Its saddle wasn't followed down to the reactants and the products.", "The surface without what leaves was built afresh from the undisturbed layer, which gave a lower form than the search's own. No path to that form was searched.", "Other bonds changed too, or an inhibitor was pushed up, and the energies include that."]}}}, "SiO₂": "It wasn't calculated, since this layer isn't shown to stay at any of these temperatures, by any of the methods."}, "comparison": {"about": "These are calculated steps on ideal slabs, and no forecast of whether or where a film grows, even where the methods agree. A rule that we built on such steps called 22 of 50 published cases of selective deposition rightly (44%), where always saying “no selectivity” gets 25. What follows comes from the same states as the rates above. The precursor's uptake is how often an empty site gains it for at least a second. Where the bound molecule stays that long, every collision is assumed to count, less any that a calculated saddle before that state turns back. Otherwise it's the collisions times the chance of its likeliest reaction that leaves its central atom there. It has a range where a product can fall back or carry that atom off, or where the whole molecule, if it ignored its neighbours, would fill most sites but leaves within a second, as the further step that uses that state up takes a second or no time. Where r²SCAN+rVV10 has a by-product leave within that second, its calculated exit is the further step, and gives no range. By our own criterion the inhibitor stays where a lone molecule takes the layer's form within 100 s at 100 Pa, and then can't return to the gas within a second. A form that loses an H to a metal, or an acidic one to a bare metallic nitride's N or a metal's adsorbed O (whose hop to the metal is assumed), stays instead unless it's over 0.2 eV uphill in free energy, with that H adsorbed or gone as H₂ at 0.1 Pa, and always where we lack the H's energy. The layer is then taken to be complete, unless heat removes one of its molecules, or takes one over the top of a scission on a metal (other than a β hydrogen's), within a second, which may only thin it, and the precursor then has no rate. Nor has it where a form that wouldn't last crosses such a top, or loses one of two fragments other than H, sooner than it returns to the gas. Otherwise, where no form stays the surface is taken to be clean, though a few molecules may still break there, and where only another form does, whose layer wasn't calculated, the precursor has no rate. A layer is full by our own cut-off on what a further molecule gains, and a missing molecule's site is as it was before the inhibitor came. Further bonds, cross-links and reactions of a molecule's leftover ligands are left out, and only a few sorts of loss were searched. A form that has given off a by-product is assumed not to return, though on a hydroxylated oxide it might, by taking a neighbouring OH's proton.", "the_inhibitor's_fate": {"TaN(100)": {"r²SCAN+rVV10": ["stays", "thins or decomposes", "thins or decomposes"], "rev-vdW-DF2": ["stays", "thins or decomposes", "thins or decomposes"], "optB88-vdW": ["stays", "thins or decomposes", "thins or decomposes"]}, "SiO₂": {"r²SCAN+rVV10": ["reacts too slowly to stay", "reacts too slowly to stay", "reacts too slowly to stay"], "rev-vdW-DF2": ["reacts too slowly to stay", "reacts too slowly to stay", "reacts too slowly to stay"], "optB88-vdW": ["reacts too slowly to stay", "reacts too slowly to stay", "reacts too slowly to stay"], "HSE06-D3(BJ)": ["reacts too slowly to stay", "reacts too slowly to stay", "reacts too slowly to stay"], "ωB97M-V": ["reacts too slowly to stay", "reacts too slowly to stay", "reacts too slowly to stay"]}}, "log10_of_the_precursor's_uptake_on_TaN(100)_over_that_on_SiO₂": {"without the inhibitor": {"r²SCAN+rVV10": [0.0, 0.0, 0.0], "rev-vdW-DF2": [0.1, 0.4, 1.0], "optB88-vdW": [0.0, 0.0, 0.1], "spread": [0.1, 0.4, 1.0]}}, "at_250_C": {"without the inhibitor": "By r²SCAN+rVV10, on TaN(100) the precursor binds by 4.2 eV and stays, and is assumed to be taken up at every collision, which is an upper limit, as any barrier on its way in is left out. On SiO₂ the precursor is taken up by reacting (O–H* + HfCl₄ → O–HfCl₃* + HCl), at about 10^4 s⁻¹. Its calculated uptake is within tenfold on the two by all 3 methods. It's over 1 s⁻¹ on both by all 3 methods."}}, "run_times": {"about": "Measured hours of all the calculations that this pair draws on, most of which other records share. A card is a GPU.", "programs": ["dft", "dft", "PET-MAD-S 1.6.0", "dft-python", "simple-dftd3 1.7"], "r²SCAN+rVV10": {"core_hours": 6222.4}, "rev-vdW-DF2": {"core_hours": 330.78}, "optB88-vdW": {"core_hours": 356.39}, "HSE06-D3(BJ)": {"core_hours": 0.42, "card_hours": 0.12}, "ωB97M-V": {"core_hours": 1.17, "card_hours": 0.24}, "searches, and other runs": {"core_hours": 1446.59, "card_hours": 0.21}}}